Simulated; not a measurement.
{"formula": "GdAgGe", "space_group": "P-62m", "property": "relaxed structure and ground state", "method": {"name": "HSEsol", "program": "dft", "in_general": "The crystal is relaxed with density functional theory in a plane-wave PAW code, using HSEsol, a hybrid of PBEsol with a quarter of exact exchange at short range, with spin. DFT starts from a learned potential's guess (PET-MAD or PET-OMat) where that lies near the starting structure, and from the starting structure too where the guess goes far. A few collinear magnetic orders are tried wherever a moment survives, and the relaxation keeps the starting symmetry unless such an order lowers it. All this is at 0 K, for perfectly ordered crystals, without zero-point energy, spin–orbit coupling, a Hubbard U or long-range dispersion forces. Here r²SCAN relaxes each crystal first and searches its magnetic orders. HSEsol then relaxes it again on a coarser k-mesh, and its energy is corrected to the usual mesh by the change that r²SCAN shows between the two. In HSE06, where we tested it, that leaves an error of about 2 meV per atom in an insulator, and up to 20 in a metal. Where both functionals give a crystal no moments and a gap of over 0.15 eV, and r²SCAN shows that the coarser mesh displaces its structure, that is corrected in the same way.", "caveats": ["HSEsol keeps HSE06's screening length, which HSE06's authors chose partly by its agreement with 13 solids' measured band gaps."]}, "notes": ["HSEsol began from r²SCAN's result, and ran on a coarser k-mesh. Its energy is corrected to the usual mesh by the change that r²SCAN shows between the two, which in a metal leaves it uncertain by 5 to 20 meV per atom."], "structure": {"cell": {"a": 7.106, "c": 4.226}, "sites": [["Gd", "3f", 0.4181, 0, 0], ["Ag", "3g", 0.7516, 0, 0.5], ["Ge", "1a", 0, 0, 0], ["Ge", "2d", "1/3", "2/3", 0.5]], "relaxed_in": "HSEsol", "starting_structure": "a measured one from the Crystallography Open Database", "before_relaxation": {"space_group": "P-62m", "cell": {"a": 7.165, "c": 4.234}, "sites": [["Gd", "3f", 0.4167, 0, 0], ["Ag", "3g", 0.7513, 0, 0.5], ["Ge", "1a", 0, 0, 0], ["Ge", "2d", "1/3", "2/3", 0.5]]}}, "values": {"volume_Å3_per_atom": 20.53, "density_g_per_cm3": 9.1, "formation_energy_eV_per_atom": -0.726, "band_gap_eV": 0.0, "magnetic_order": "antiferromagnetic", "net_spin_moment_μB_per_formula_unit": 0.0, "largest_atomic_spin_moment_μB": 7.1}, "measured": ["Measured at an unlisted temperature: a = 7.165 Å and c = 4.234 Å (Gibson et al., Journal of Alloys and Compounds, 1996; COD 1509361). The relaxed volume is 1.8% smaller. In the measured cell, the relaxed fractional coordinates put every atom within 0.01 Å of its measured place."], "notes_on_the_results": {"notes": ["Relaxed GdAgGe: space group P-62m, 9 atoms in the primitive cell, 20.53 Å³ per atom, 9.10 g/cm³", "Neighbours: Gd has 5 Ge (1 at 2.97 and 4 at 3.00 Å), 6 Ag (2 at 3.18 and 4 at 3.34 Å) and 4 Gd at 3.69 Å. Ag has 4 Ge (2 at 2.72 and 2 at 2.75 Å), 2 Ag at 3.06 Å and 6 Gd (2 at 3.18 and 4 at 3.34 Å). Ge1 has 6 Ag at 2.75 Å and 3 Gd at 2.97 Å. Ge2 has 3 Ag at 2.72 Å and 6 Gd at 3.00 Å.", "Formation energy: −0.726 eV per atom, from ferromagnetic hcp Gd (space group P6_3/mmc), fcc Ag (space group Fm-3m) and Ge (space group Fd-3m).", "Magnetism: undecided, since the lowest states are too close to rank with confidence. One has a net moment of 2.4 μB per formula unit, and the results here are for another, which is antiferromagnetic, with no net moment. That doubt is from r²SCAN's search. Spins are opposed in 1/3 of the Gd–Gd pairs at 3.69 Å and in none at 4.23 Å. The spins form (100) layers 1.0 to 2.6 Å apart, three up and three down. The moments within atomic spheres, whose radii are about 0.4 of each atom's shortest bond and so grow with it, are Gd ±7.10; Ge2 ±0.06 and ±0.02 μB. r²SCAN searched the magnetic orders from nine collinear starts, and its best with opposed spins was then relaxed in HSEsol, as were parallel spins. In HSEsol it lies 10.0 meV per Gd below them, give or take 60 on these k-meshes, which is too little to rank them. The order that can't be ranked against this one has a net moment. In r²SCAN itself, the best order with opposed spins lies 11.0 meV per Gd below parallel spins.", "r²SCAN had relaxed the crystal to 21.10 Å³ per atom.", "Band gap (HSEsol): none, as the valence and conduction bands overlap, by at least 0.14 eV."]}, "run_times": {"this_calculation": ["r²SCAN single point, 12 runs (spin-polarised): from 15 s (9 atoms, 225 k-points, light settings) to 90 s (9 atoms, 588 k-points) on 4 vCPUs, summing to 8.1 min.", "r²SCAN single point, 9 runs (spin-polarised): from 26 s (9 atoms, 576 k-points) to 80 s (18 atoms, 288 k-points) on 16 vCPUs, summing to 6.9 min.", "r²SCAN relaxation (9 atoms, 225 k-points, spin-polarised, 4 steps): 19 s on 16 vCPUs (AMD EPYC).", "HSEsol single point, 2 runs (18 atoms, 32 k-points, spin-polarised): 5.9 to 9.1 min each on 32 vCPUs (AMD EPYC).", "HSEsol single point, 2 runs (9 atoms, 4×4×4 k-mesh, spin-polarised): 78 s to 1.9 min each on 16 vCPUs (AMD EPYC).", "PBEsol+U single point, 4 runs (spin-polarised): from 5 s (9 atoms, 16 k-points) to 21 s (18 atoms, 6 k-points) on 4 vCPUs (AMD EPYC), summing to 44 s.", "PBEsol+U search for the lowest filling of the orbitals, 2 runs (spin-polarised, light settings): 7 s (9 atoms, 16 k-points) and 1.7 min (18 atoms, 6 k-points) on 4 vCPUs (AMD EPYC).", "HSEsol relaxation (18 atoms, 32 k-points, spin-polarised, 6 steps): 28 min on 32 vCPUs (AMD EPYC).", "HSEsol relaxation (9 atoms, 4×4×4 k-mesh, spin-polarised, 5 steps): 11 min on 16 vCPUs (AMD EPYC).", "Together these used 29 vCPU-hours."]}}